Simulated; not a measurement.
{"series": "Wet etching of Si(CH₂CH₂CF₃)(CH₃)₂–OSiH₃, with 3 further water molecules", "what_changes": "the etchant", "about": "These values are gathered from the members' own records, and the series may have further members that aren't given here. A pair of members is compared in the methods that have both. The methods disagree on it if two put it in opposite orders, each by more than any stated margin, and it's otherwise too close to tell if one is within that margin. Signs are counted likewise. A percentage is null where the mean size is within the margin. Agreement between methods doesn't show that they're right.", "quantities": [{"quantity": "the free-energy barrier at 25 °C, in kJ/mol, as the largest rise from the separate reactants, their complex or an intermediate", "methods_and_checks": ["Each cluster is a free molecule, whose name gives the bond that breaks after a dash, or as atoms 1 and 2 of its SMILES, and one step's rate isn't a film's etch rate. The functionals' values are def2-TZVPD single points by PySCF 2.15.1, in SMD water unless another continuum is named, on B3LYP-D4's structures, which a learned potential proposed, and with B3LYP-D4's vibrations. Any CCSD(T) is Psi4 1.11's DLPNO, with MP2's correction to the basis limit and ωB97M-V's solvation. The separate reactants are the cluster alone, and the etchant with its waters, each at 1 mol/L but for water, which is pure. Every method's barrier is along the path whose top is the lowest found by ωB97M-V, though it may start from a minimum beside that path, and every method's highest free energy is on that same path, which needn't be the lowest by the other methods. These calculations missed their check against measurements. ωB97M-V's barriers are 13 kJ/mol (17%) off on average for molecules in water, and order 49 of 53 clearly different pairs rightly, but its differences are about as far off as the measured ones are large. Against films' etch rates it's 27 kJ/mol (30%) off for Si, Ge and their compounds, and 44 (54%) too low for metals' oxides. It orders only 24 of 35 clear pairs of films rightly, and wrongly makes nitride faster than silica in dilute HF, and Ge slower than Si in H₂O₂.", {"for": ["OH⁻", "H₃O⁺ (hydrolysis)", "water, helped by H₃PO₄"], "about": "Water's own path also runs in such a bath, so a barrier above water's doesn't mean that this etchant slows the step."}, {"for": ["H₃O⁺ (hydrolysis)"], "about": "H₃O⁺ has to stay beside the bond, and one of its own few waters attacks, so its barrier is probably higher than in a bath. "}, {"for": ["HF with H₃O⁺"], "about": "The etchant's parts start together, and the cost of bringing them together from a dilute bath is left out."}], "members": [{"member": "water", "note": "Associative.", "ωB97M-V": 146.1, "PBE0-D3(BJ)": 149.7, "r²SCAN-D4": 142.9, "LC-ωPBE-D3(BJ)": 151.9, "ωB97M-V in C-PCM": 149.0}, {"member": "OH⁻", "note": "Associative.", "ωB97M-V": 69.7, "PBE0-D3(BJ)": 77.9, "r²SCAN-D4": 70.9, "LC-ωPBE-D3(BJ)": 80.0, "ωB97M-V in C-PCM": 68.3}, {"member": "H₃O⁺ (hydrolysis)", "note": "Associative.", "PBE0-D3(BJ)": 102.1, "r²SCAN-D4": 103.6, "LC-ωPBE-D3(BJ)": 101.1, "ωB97M-V in C-PCM": 102.5}, {"member": "HF", "note": "Associative.", "ωB97M-V": 106.1, "PBE0-D3(BJ)": 112.9, "r²SCAN-D4": 102.3, "LC-ωPBE-D3(BJ)": 111.5, "ωB97M-V in C-PCM": 121.3}, {"member": "F⁻", "note": "Associative.", "ωB97M-V": 85.1, "PBE0-D3(BJ)": 96.3, "r²SCAN-D4": 87.4, "LC-ωPBE-D3(BJ)": 97.1, "ωB97M-V in C-PCM": 81.3}, {"member": "HF₂⁻", "note": "Associative.", "ωB97M-V": 94.2, "PBE0-D3(BJ)": 99.8, "r²SCAN-D4": 90.6, "LC-ωPBE-D3(BJ)": 102.8, "ωB97M-V in C-PCM": 94.3}, {"member": "HF with H₃O⁺", "note": "Direct. Its zero leaves out the coming together of HF and H₃O⁺ from a dilute bath, whose free energy is +21 kJ/mol by ωB97M-V at 1 mol/L, from three waters round each.", "ωB97M-V": 81.7, "PBE0-D3(BJ)": 89.1, "r²SCAN-D4": 87.7, "LC-ωPBE-D3(BJ)": 86.2, "ωB97M-V in C-PCM": 85.7}, {"member": "H₃PO₄", "note": "Direct.", "ωB97M-V": 104.2, "PBE0-D3(BJ)": 105.8, "r²SCAN-D4": 103.6, "LC-ωPBE-D3(BJ)": 104.4, "ωB97M-V in C-PCM": 111.0}, {"member": "water, helped by H₃PO₄", "note": "Direct.", "ωB97M-V": 102.1, "PBE0-D3(BJ)": 105.8, "r²SCAN-D4": 104.8, "LC-ωPBE-D3(BJ)": 104.2, "ωB97M-V in C-PCM": 114.8}]}, {"quantity": "the path's highest free energy above the separate reactants at 25 °C, in kJ/mol", "methods_and_checks": ["Each cluster is a free molecule, whose name gives the bond that breaks after a dash, or as atoms 1 and 2 of its SMILES, and one step's rate isn't a film's etch rate. The functionals' values are def2-TZVPD single points by PySCF 2.15.1, in SMD water unless another continuum is named, on B3LYP-D4's structures, which a learned potential proposed, and with B3LYP-D4's vibrations. Any CCSD(T) is Psi4 1.11's DLPNO, with MP2's correction to the basis limit and ωB97M-V's solvation. The separate reactants are the cluster alone, and the etchant with its waters, each at 1 mol/L but for water, which is pure. Every method's barrier is along the path whose top is the lowest found by ωB97M-V, though it may start from a minimum beside that path, and every method's highest free energy is on that same path, which needn't be the lowest by the other methods. These calculations missed their check against measurements. ωB97M-V's barriers are 13 kJ/mol (17%) off on average for molecules in water, and order 49 of 53 clearly different pairs rightly, but its differences are about as far off as the measured ones are large. Against films' etch rates it's 27 kJ/mol (30%) off for Si, Ge and their compounds, and 44 (54%) too low for metals' oxides. It orders only 24 of 35 clear pairs of films rightly, and wrongly makes nitride faster than silica in dilute HF, and Ge slower than Si in H₂O₂.", {"for": ["OH⁻", "H₃O⁺ (hydrolysis)", "water, helped by H₃PO₄"], "about": "Water's own path also runs in such a bath, so a barrier above water's doesn't mean that this etchant slows the step."}, {"for": ["H₃O⁺ (hydrolysis)"], "about": "H₃O⁺ has to stay beside the bond, and one of its own few waters attacks, so its barrier is probably higher than in a bath. "}, {"for": ["HF with H₃O⁺"], "about": "The etchant's parts start together, and the cost of bringing them together from a dilute bath is left out."}], "members": [{"member": "water", "ωB97M-V": 146.1, "PBE0-D3(BJ)": 149.7, "r²SCAN-D4": 142.9, "LC-ωPBE-D3(BJ)": 151.9, "ωB97M-V in C-PCM": 149.0}, {"member": "OH⁻", "ωB97M-V": 69.7, "PBE0-D3(BJ)": 77.9, "r²SCAN-D4": 70.9, "LC-ωPBE-D3(BJ)": 80.0, "ωB97M-V in C-PCM": 68.3}, {"member": "H₃O⁺ (hydrolysis)", "PBE0-D3(BJ)": 102.1, "r²SCAN-D4": 103.6, "LC-ωPBE-D3(BJ)": 101.1, "ωB97M-V in C-PCM": 102.5}, {"member": "HF", "ωB97M-V": 106.1, "PBE0-D3(BJ)": 112.9, "r²SCAN-D4": 102.3, "LC-ωPBE-D3(BJ)": 111.5, "ωB97M-V in C-PCM": 121.3}, {"member": "F⁻", "ωB97M-V": 85.1, "PBE0-D3(BJ)": 96.3, "r²SCAN-D4": 87.4, "LC-ωPBE-D3(BJ)": 97.1, "ωB97M-V in C-PCM": 81.3}, {"member": "HF₂⁻", "ωB97M-V": 94.2, "PBE0-D3(BJ)": 99.8, "r²SCAN-D4": 90.6, "LC-ωPBE-D3(BJ)": 102.8, "ωB97M-V in C-PCM": 94.3}, {"member": "HF with H₃O⁺", "ωB97M-V": 81.7, "PBE0-D3(BJ)": 89.1, "r²SCAN-D4": 87.7, "LC-ωPBE-D3(BJ)": 86.2, "ωB97M-V in C-PCM": 85.7}, {"member": "H₃PO₄", "ωB97M-V": 104.2, "PBE0-D3(BJ)": 105.8, "r²SCAN-D4": 103.6, "LC-ωPBE-D3(BJ)": 104.4, "ωB97M-V in C-PCM": 111.0}, {"member": "water, helped by H₃PO₄", "ωB97M-V": 102.1, "PBE0-D3(BJ)": 105.8, "r²SCAN-D4": 104.8, "LC-ωPBE-D3(BJ)": 104.2, "ωB97M-V in C-PCM": 114.8}]}, {"quantity": "the free energy of the whole reaction with the neutral reagent, between separate molecules with no explicit water at 25 °C, in kJ/mol", "methods_and_checks": ["Each cluster is a free molecule, whose name gives the bond that breaks after a dash, or as atoms 1 and 2 of its SMILES, and one step's rate isn't a film's etch rate. The functionals' values are def2-TZVPD single points by PySCF 2.15.1, in SMD water unless another continuum is named, on B3LYP-D4's structures, which a learned potential proposed, and with B3LYP-D4's vibrations. Any CCSD(T) is Psi4 1.11's DLPNO, with MP2's correction to the basis limit and ωB97M-V's solvation. The separate reactants are the cluster alone, and the etchant with its waters, each at 1 mol/L but for water, which is pure.", "Against eight measured equilibria, ωB97M-V's net reactions are 28 kJ/mol (109%) too favourable for the four in which HF replaces a borate's OH, and 6 (47%) off on average for the rest.", {"for": ["HF"], "about": "Against the NBS tables (Wagman et al., J. Phys. Chem. Ref. Data 11, Suppl. 2, 1982), ωB97M-V in SMD hydrates a lone HF 14 kJ/mol (43%) too weakly, and a water 4 kJ/mol (16%) too strongly, which by itself makes the side with HF too high."}], "members": [{"member": "water", "ωB97M-V": 9.0, "PBE0-D3(BJ)": 10.0, "r²SCAN-D4": 8.2, "LC-ωPBE-D3(BJ)": 11.9, "CCSD(T)": 10.8, "ωB97M-V in C-PCM": 9.5}, {"member": "HF", "ωB97M-V": -33.1, "PBE0-D3(BJ)": -30.4, "r²SCAN-D4": -35.8, "LC-ωPBE-D3(BJ)": -29.3, "CCSD(T)": -30.6, "ωB97M-V in C-PCM": -29.6}, {"member": "H₃PO₄", "ωB97M-V": 3.8, "PBE0-D3(BJ)": 3.7, "r²SCAN-D4": 5.3, "LC-ωPBE-D3(BJ)": 2.2, "CCSD(T)": 5.3, "ωB97M-V in C-PCM": 11.4}], "agreement": {"margin": 4.0, "all methods": {"on_each_member's_sign": {"agree": 2, "disagree": 0, "too_close_to_tell": 1}, "on_each_pair's_order": {"agree": 2, "disagree": 0, "too_close_to_tell": 1}}, "PBE0-D3(BJ) against ωB97M-V": {"on_each_member's_sign": {"agree": 2, "disagree": 0, "too_close_to_tell": 1}, "on_each_pair's_order": {"agree": 3, "disagree": 0}, "mean_difference": 1.2, "mean_absolute_difference_as_percent_of_the_mean_size": 8.3, "mean_absolute_difference_in_changes_between_members_as_percent_of_their_mean_size": 6.7}, "r²SCAN-D4 against ωB97M-V": {"on_each_member's_sign": {"agree": 2, "disagree": 0, "too_close_to_tell": 1}, "on_each_pair's_order": {"agree": 2, "disagree": 0, "too_close_to_tell": 1}, "mean_difference": -0.667, "mean_absolute_difference_as_percent_of_the_mean_size": 10.9, "mean_absolute_difference_in_changes_between_members_as_percent_of_their_mean_size": 10.0}, "LC-ωPBE-D3(BJ) against ωB97M-V": {"on_each_member's_sign": {"agree": 2, "disagree": 0, "too_close_to_tell": 1}, "on_each_pair's_order": {"agree": 3, "disagree": 0}, "mean_difference": 1.7, "mean_absolute_difference_as_percent_of_the_mean_size": 18.1, "mean_absolute_difference_in_changes_between_members_as_percent_of_their_mean_size": 12.8}, "CCSD(T) against ωB97M-V": {"on_each_member's_sign": {"agree": 2, "disagree": 0, "too_close_to_tell": 1}, "on_each_pair's_order": {"agree": 3, "disagree": 0}, "mean_difference": 1.93, "mean_absolute_difference_as_percent_of_the_mean_size": 12.6, "mean_absolute_difference_in_changes_between_members_as_percent_of_their_mean_size": 2.4}, "ωB97M-V in C-PCM against ωB97M-V": {"on_each_member's_sign": {"agree": 2, "disagree": 0, "too_close_to_tell": 1}, "on_each_pair's_order": {"agree": 2, "disagree": 0, "too_close_to_tell": 1}, "mean_difference": 3.87, "mean_absolute_difference_as_percent_of_the_mean_size": 25.3, "mean_absolute_difference_in_changes_between_members_as_percent_of_their_mean_size": 16.9}}}]}